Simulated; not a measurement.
{"formula": "NaCrCl4", "space_group": "C2/c", "property": "electric field gradients and quadrupole couplings", "method": {"name": "r²SCAN+U+rVV10 (U = 1 eV on Cr)", "program": "dft", "known_error": "In our tests on 74 crystals, none a known magnet or with a U, 83 quadrupole couplings lay typically 10% from the measured ones, but small ones can be far off, and in four salts with nearly degenerate d orbitals Fe's Mössbauer splittings were mostly 1.6 to 3 times too large."}, "notes": ["The gradients are for atoms at rest. Vzz is the tensor's principal value of largest size. A coupling is the size of eQVzz/h, for the isotope's tabulated quadrupole moment Q (Stone, IAEA, INDC(NDS)-0833, 2021). A site's number counts its element's sites in the structure's order.", "The gradients are those of the magnetic state, whose order, uneven filling of the orbitals or slight distortion can give a site a gradient or an asymmetry that the structure's symmetry forbids. Where it makes a site's atoms differ, the largest is given. An NQR line leaves out the hyperfine field of that order, which would split it.", "The remaining notes are on the crystal's structure and ground state.", "In our tests on five chlorides and bromides, the gap in r²SCAN with a U was up to 1.5 eV too narrow.", "r²SCAN+U+rVV10 can choose the wrong magnetic order, or give one to a crystal that really has none."], "caution": "The crystal's structure or ground state is in some doubt; see the notes after the results.", "structure": {"cell": {"a": 7.078, "b": 15.073, "c": 6.087, "beta": 119.2}, "sites": [["Na", "4e", 0, 0.203, 0.25], ["Cr", "4e", 0, 0.9401, 0.25], ["Cl", "8f", 0.2136, 0.0524, 0.1951], ["Cl", "8f", 0.2304, 0.167, 0.743]], "relaxed_in": "r²SCAN+U+rVV10 (U = 1 eV on Cr)", "starting_structure": "a calculated one from the Alexandria database"}, "values": {"sites": {"Na": {"Vzz_1e21_V_per_m2": -0.72, "asymmetry": 0.57, "isotope": "23Na", "quadrupole_coupling_size_MHz": 1.81, "highest_NQR_line_MHz": 0.951}, "Cr": {"Vzz_1e21_V_per_m2": 1.32, "asymmetry": 0.02, "isotope": "53Cr", "quadrupole_coupling_size_MHz": 4.8, "highest_NQR_line_MHz": 2.4}, "Cl1": {"Vzz_1e21_V_per_m2": -11.3, "asymmetry": 0.45, "Vzz_axis": "at 89° to its shortest bond (to Cr)", "isotope": "35Cl", "quadrupole_coupling_size_MHz": 22.3, "highest_NQR_line_MHz": 11.5}, "Cl2": {"Vzz_1e21_V_per_m2": 14.2, "asymmetry": 0.31, "Vzz_axis": "towards a neighbouring Cr", "isotope": "35Cl", "quadrupole_coupling_size_MHz": 28.1, "highest_NQR_line_MHz": 14.3}}}, "ground_state": {"method": "r²SCAN+U+rVV10", "program": "dft", "energy_above_hull_meV_per_atom": 52, "magnetic_order": "ferromagnetic", "kind_of_order_is_decided_in_this_method": false}, "notes_on_the_results": {"notes": ["By Löwdin's projections, Cl1's p orbital along the axis of Vzz holds 1.93 electrons, and the two across it 1.75 each on average; Cl2's p orbital along the axis of Vzz holds 1.71 electrons, and the two across it 1.94 each on average. These counts move charge from anions to cations, so they compare only between sites with like neighbours, and to about 0.03 electron. In our tests such counts followed large changes of a gradient, but not always those of about 10%.", "The remaining notes are on the crystal's structure and ground state.", "The magnetic order is undecided, since the lowest states are too close to rank with confidence.", "The gap depends on the order: in r²SCAN+U+rVV10 and on the same k-points, another state, with opposed spins and no net moment, has a gap that is 0.09 eV wider."]}, "run_times": {"this_property": ["r²SCAN+U+rVV10 single point with electric field gradients (12 atoms, 160 k-points, spin-polarised): 20 s on 16 vCPUs (AMD EPYC).", "r²SCAN+U+rVV10 single point (12 atoms, 160 k-points, spin-polarised): 48 s on 16 vCPUs (Intel Xeon).", "Together these used 18 vCPU-minutes."]}}